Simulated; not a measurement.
{"formula": "Zr2NbPt9", "space_group": "P4/mmm", "property": "relaxed structure and formation energy", "method": {"name": "r²SCAN", "program": "our DFT code", "known_error": "On alloys and other crystals with few anions or none in our tests, it missed measured formation enthalpies by 0.05 eV per atom and volumes by 1.5% on average. Its competing phases and elements may have used any of our builds. Put on one zero, their energies agreed within 0.13 meV per atom in nine of ten, but about one magnetic run in fifty ended in another state."}, "notes": ["A learned potential took the relaxation's first steps, and DFT finished it. No distortion of lower symmetry was looked for, except any that an order of spins or orbitals brings, so the crystal may be unstable against one.", "The values with spin–orbit coupling rest on a further run, with no atom moved and the spins started along c. All the others leave it out. In our tests on six compounds, our DFT code and VASP differed by 0.01 eV per atom on average in the coupling's effect on the formation energy.", "The hull is built from a list of measured and predicted phases of these elements, in the same method. Most of those were relaxed by a learned potential and then loosely by DFT, which in a few left the potential's cell as it was.", "In our tests the cohesive energies of 22 transition metals missed by 0.4 eV per atom on average, and a compound carries its elements' errors in proportion.", "The states at the Fermi level are averaged over about 0.1 eV.", "A label such as Pt1 counts that element's sites, in the structure's order.", "The formation energy is relative to ω-Zr (lower in r²SCAN than its usual form), bcc Nb and fcc Pt.", "Our list of phases has no other structure of this formula, so none was compared."], "caution": "Some of these results are doubtful; see the notes after them.", "structure": {"cell": {"a": 4.001, "c": 12.049}, "sites": [["Zr", "2g", 0, 0, 0.3328], ["Nb", "1a", 0, 0, 0], ["Pt", "1c", 0.5, 0.5, 0], ["Pt", "2e", 0, 0.5, 0.5], ["Pt", "2h", 0.5, 0.5, 0.3315], ["Pt", "4i", 0, 0.5, 0.1632]], "relaxed_in": "r²SCAN", "before_relaxation": {"source": "a calculated one from the Alexandria database", "space_group": "P4/mmm", "cell": {"a": 4.034, "c": 12.132}, "sites": [["Zr", "2g", 0, 0, 0.3327], ["Nb", "1a", 0, 0, 0], ["Pt", "1c", 0.5, 0.5, 0], ["Pt", "2e", 0, 0.5, 0.5], ["Pt", "2h", 0.5, 0.5, 0.3316], ["Pt", "4i", 0, 0.5, 0.1633]]}}, "values": {"formation_energy_eV_per_atom": -0.914, "energy_above_hull_meV_per_atom": 73, "cohesive_energy_eV_per_atom": 6.66, "band_gap_eV": 0.0, "states_at_fermi_level_per_eV_per_atom": 0.47, "unenhanced_sommerfeld_coefficient_mJ_per_K2_per_mol_of_atoms": 1.1, "density_g_per_cm3": 17.48, "volume_Å3_per_atom": 16.08, "magnetic_order": "ferromagnetic", "kind_of_order_is_decided_in_this_method": false, "net_moment_μB_per_formula_unit": 0.35, "formation_energy_with_spin_orbit_eV_per_atom": -0.888, "band_gap_with_spin_orbit_eV": 0.0, "states_at_fermi_level_with_spin_orbit_per_eV_per_atom": 0.51, "dimensions_of_bonding": 3, "is_polar": false, "nearest_neighbours_Å": {"Nb–Pt": 2.8, "Pt–Pt": 2.8, "Zr–Pt": 2.83}, "neighbours": {"Zr": "12 Pt (4 at 2.83, 4 at 2.84 and 4 at 2.86 Å) [cuboctahedron]", "Nb": "12 Pt (8 at 2.80 and 4 at 2.83 Å) [cuboctahedron]", "Pt1": "8 Pt at 2.80 Å and 4 Nb at 2.83 Å [cuboctahedron]", "Pt2": "8 Pt (4 at 2.83 and 4 at 2.85 Å) and 4 Zr at 2.84 Å [cuboctahedron]", "Pt3": "4 Zr at 2.83 Å and 8 Pt at 2.85 Å [cuboctahedron]", "Pt4": "2 Nb at 2.80 Å, 8 Pt (2 at 2.80, 4 at 2.83 and 2 at 2.85 Å) and 2 Zr at 2.86 Å [cuboctahedron]"}, "lowest_mixture_of_other_formulas": [{"formula": "ZrPt3", "space_group": "P6_3/mmc", "share_of_atoms": 0.667, "formation_energy_eV_per_atom": -1.119, "structure_is_from": "the Materials Project"}, {"formula": "NbPt3", "space_group": "Pmmn", "share_of_atoms": 0.333, "formation_energy_eV_per_atom": -0.724, "structure_is_from": "the Materials Project"}], "energy_above_that_mixture_meV_per_atom": 73}, "notes_on_the_results": {"notes": ["The magnetic order is undecided, since the lowest states are too close to rank with confidence. DFT often gives a metal weak moments that the real one lacks, so this one's may not be real."]}, "run_times": {"relaxation_and_ground_state": ["The learned potential PET-MAD, first guess at the structure, which DFT may not use (12 atoms): 16 s on 4 vCPUs (Intel Xeon).", "Our DFT code, r²SCAN single point, 9 runs (12 atoms): from 19 s (50 k-points, spin-polarised) to 38 s (200 k-points, spin-polarised, light settings) on 4 vCPUs (Intel Xeon), summing to 4.7 min.", "Our DFT code, r²SCAN single point, 7 runs (spin-polarised): from 16 s (12 atoms, 432 k-points) to 62 s (24 atoms, 128 k-points, light settings) on 16 vCPUs (Intel Xeon), summing to 4.8 min.", "Our DFT code, r²SCAN relaxation (12 atoms, 243 k-points, 5 steps): 18 s on 16 vCPUs (Intel Xeon).", "Our DFT code, r²SCAN single point with band energies (12 atoms, 432 k-points, bands at 115 k-points, spin-polarised): 40 s on 16 vCPUs (Intel Xeon).", "Our DFT code, r²SCAN single point with density of states, 2 runs (12 atoms, 147 k-points, 1,176-point k-mesh for the density of states, spin-polarised): 20 to 29 s each on 16 vCPUs (Intel Xeon).", "Our DFT code, r²SCAN+SOC single point with density of states (12 atoms, 147 k-points, 1,176-point k-mesh for the density of states): 99 s on 16 vCPUs (Intel Xeon).", "Together these used 2.5 vCPU-hours."]}}